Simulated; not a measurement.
{"formula": "Pb2MgSnCl8", "space_group": "P2/m", "property": "spin–orbit splittings at the band edges", "method": {"name": "r²SCAN with spin–orbit coupling", "program": "dft", "known_error": "In our tests on 11 semiconductors with no atom heavier than tellurium, r²SCAN's split-off energies were typically 5% under the measured ones (in Carrier and Wei, arXiv:cond-mat/0403409), while its gaps are usually too narrow, and its spin splittings have had only one test against measurement (Sakano et al., arXiv:1205.3005)."}, "notes": ["The bands, and so the gap, were made self-consistent with spin–orbit coupling, with no atom moved.", "The crystal has an inversion, which with time reversal keeps every level twofold, so no band's spins are split.", "Coordinates of k are in the reciprocal axes of the conventional cell.", "The remaining notes are on the crystal's structure and ground state.", "Without spin–orbit coupling, the gap in r²SCAN+rVV10 of a halide of Tl or Pb is typically about 10% too narrow.", "With spin–orbit coupling a gap in r²SCAN+rVV10 is usually too narrow, so it needn't be nearer the real one than the gap without."], "structure": {"cell": {"a": 6.275, "b": 8.316, "c": 6.533, "beta": 90.15}, "sites": [["Pb", "2i", 0, 0.2371, 0], ["Mg", "1g", 0.5, 0, 0.5], ["Sn", "1h", 0.5, 0.5, 0.5], ["Cl", "2m", 0.2792, 0, 0.8213], ["Cl", "2n", 0.2512, 0.5, 0.8546], ["Cl", "4o", 0.2686, 0.2242, 0.3606]], "relaxed_in": "r²SCAN+rVV10", "starting_structure": "a calculated one from the Alexandria database"}, "values": {"r²SCAN_gap_without_the_coupling_eV": 3.18, "r²SCAN_gap_with_the_coupling_eV": 2.75, "valence_top_at": "near k = (0.06, 0.5, −0.03)", "conduction_bottom_at": "zone-boundary point k = (0, 0, 0.5)", "valence_spin_splitting_meV": 0, "valence_spin_splitting_coefficient_α_eV_Å": 0, "conduction_spin_splitting_meV": 0, "conduction_spin_splitting_coefficient_α_eV_Å": 0}, "ground_state": {"method": "r²SCAN+rVV10", "program": "dft", "energy_above_hull_meV_per_atom": 76, "magnetic_order": "none"}, "notes_on_the_results": {"notes": ["Without the coupling, neither edge is a threefold level that lies clear of the other bands, so no split-off energy is given."]}, "run_times": {"this_property": ["r²SCAN single point, 2 runs (12 atoms): 7 s (36 k-points) and 20 s (108 k-points) on 4 vCPUs (Intel Xeon).", "r²SCAN single point with band energies, 2 runs (12 atoms, 36 k-points): 5 s (bands at 89 k-points) and 9 s (bands at 50 k-points) on 16 vCPUs.", "r²SCAN single point with band energies (12 atoms, 36 k-points, bands at 10 k-points): 10 s on 4 vCPUs (Intel Xeon).", "r²SCAN+SOC single point with band energies (12 atoms, 36 k-points, with a search for the band edges over many further k-points): 21 s on 16 vCPUs (Intel Xeon).", "Together these used 12 vCPU-minutes."]}}